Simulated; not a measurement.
{"formula": "La2IrGa2", "space_group": "C2/m", "property": "electric field gradients and quadrupole couplings", "method": {"name": "r²SCAN", "program": "dft", "known_error": "These runs use's own PAW data, which differ from the ground state's."}, "notes": ["The gradients are for atoms at rest. Vzz is the tensor's principal value of largest size. A coupling is the size of eQVzz/h, for the isotope's tabulated quadrupole moment Q (Stone, IAEA, INDC(NDS)-0833, 2021). A site's number counts its element's sites in the structure's order.", "Spin–orbit coupling is left out, which can move the gradients at and beside Ir. In our tests it moved some heavy elements' by next to nothing, and Bi's in Bi₂Se₃ by over half."], "caution": "Some of these results are doubtful; see the notes after them.", "structure": {"cell": {"a": 11.197, "b": 4.333, "c": 10.862, "beta": 114.01}, "sites": [["La", "4i", -0.0041, 0, 0.3366], ["La", "4i", 0.1894, 0, 0.1206], ["Ir", "4i", 0.2879, 0, 0.6738], ["Ga", "4i", 0.3171, 0, 0.4475], ["Ga", "4i", 0.483, 0, 0.1154]], "relaxed_in": "r²SCAN", "starting_structure": "a calculated one from the Alexandria database"}, "values": {"sites": {"La1": {"Vzz_1e21_V_per_m2": 10.3, "asymmetry": 0.71, "isotope": "139La", "quadrupole_coupling_size_MHz": 51.4, "highest_NQR_line_MHz": 10.4}, "La2": {"Vzz_1e21_V_per_m2": -4.39, "asymmetry": 0.51, "isotope": "139La", "quadrupole_coupling_size_MHz": 21.9, "highest_NQR_line_MHz": 4.56}, "Ir": {"Vzz_1e21_V_per_m2": 17.9, "asymmetry": 0.73, "Vzz_axis": "at 84° to its shortest bond (to Ga)", "isotope": "191Ir", "quadrupole_coupling_size_MHz": 352, "highest_NQR_line_MHz": 191}, "Ga1": {"Vzz_1e21_V_per_m2": 5.57, "asymmetry": 0.95, "isotope": "69Ga", "quadrupole_coupling_size_MHz": 23.0, "highest_NQR_line_MHz": 13.1}, "Ga2": {"Vzz_1e21_V_per_m2": -2.19, "asymmetry": 0.16, "isotope": "69Ga", "quadrupole_coupling_size_MHz": 9.04, "highest_NQR_line_MHz": 4.54}}}, "ground_state": {"method": "r²SCAN", "program": "dft", "energy_above_hull_meV_per_atom": 48, "magnetic_order": "none"}, "notes_on_the_results": {"notes": ["By Löwdin's projections in the DFT code, Ir's d orbitals hold 8.08 electrons, and dxy + dx²−y² − (dxz + dyz)/2 − dz² is −0.05, with z along the axis of Vzz. These counts move charge from anions to cations, so they compare only between sites with like neighbours, and to about 0.03 electron. A positive imbalance makes Vzz more positive, but uneven p orbitals, which aren't counted, often outweigh it.", "The gradient at Ir is less sure than the known error says.", "At La1, La2, Ga1 and Ga2, a coarser mesh of k-points may change the gradient by up to a quarter, or by 0.04 × 10²¹ V/m² where it is small.", "Where the asymmetry is near 1, Vzz's sign and axis say little."]}, "run_times": {"this_property": ["r²SCAN single point with electric field gradients (10 atoms, 1,800 k-points): 49 s on 16 vCPUs (Intel Xeon).", "r²SCAN single point with electric field gradients on a coarser k-mesh as a check (10 atoms, 960 k-points): 2.0 min on 4 vCPUs (Intel Xeon).", "r²SCAN single point (10 atoms, 400 k-points): 22 s on 16 vCPUs (AMD EPYC).", "Together these used 27 vCPU-minutes."]}}